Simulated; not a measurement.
{"fragment": "SiH2CH3", "formula": "SiCH5", "covered_by": "CH2CHCH2*, 6 in the cell, or 3.8 a nm²", "face": "PtSi(011)", "about": "Part of a network of reactions for the thermal atomic layer deposition of PtSi on itself. The slab was cut from the crystal at rev-vdW-DF2's lattice (a = 5.657, b = 3.626, c = 5.967 Å), and is 8.2 Å thick, with its lowest 50% of atoms held and Si outermost. In rev-vdW-DF2 it had the lowest surface energy of 37 endings of 9 low-index faces that aren't polar, each in its smallest cell, at chemical potentials midway between those of the film's equilibria with its two neighbouring solids. In rev-vdW-DF2's tests of this slab with Cl, CO and an adatom, a finer k-mesh than the energies' moved an energy of adsorption by up to 0.02 eV (1.4%), and more held layers by 0.11 eV (9.7%), where the percentages are of those energies' mean size.", "method": "Plane-wave PAW DFT in our DFT code. rev-vdW-DF2 made the structures and vibrations, from starts that learned potentials proposed, and r²SCAN+rVV10, optB88-vdW and RPBE are single points on those structures. optB88-vdW is close kin to rev-vdW-DF2, so their agreement shows little. RPBE has no dispersion, so it binds large fragments too weakly, to the slab and to each other. A star marks what is adsorbed. Energies are electronic, with no zero-point energy unless they say so. PET-MAD ran with D3 dispersion. The slab is Pt48Si48, with its lowest 48 atoms held, in a cell of 1.58 nm² by 25 Å, with a dipole correction. Its k-mesh is 2×2 shifted for structures and 2×2 shifted for energies, which are extrapolated from a Gaussian smearing of 0.2 eV. Each energy had a search for lower electronic states. rev-vdW-DF2's also tested for a magnet, and the other methods have spin only where it found one. In a bond or a structure the slab's atoms are marked (s) and the layer's (l), and z is from the slab's highest atom under the layer alone. Atoms count as bonded within 1.22 times the sum of their covalent radii plus 0.1 Å, and hollows of different stacking aren't told apart. Wavenumbers are with the slab held still, so by the reduced mass the stretch of a bond to one of its atoms is too low, by up to about half where that atom is much the lighter. The layer is held still too, so the stretch of a heavy atom's bond to one of its light atoms can be several times too low. The layer's copies are spectators, and whatever the equation names is added to them. Every structure has that same count, which stay whole on the slab but are arranged anew, and its energy is taken against the layer alone, as its own search arranged it, which needn't be the lowest way. What is added can squeeze the spectators into the rest of a small cell, which can cost more than on a wide face at this coverage. Only a metal atom that is added, bare or in a complex, may bond to spectators, and not if one of its ligands is their like. Any other bond to one counts as another species, and so as another step. Whether such a layer would form, or last at a process's temperature, isn't tested here.", "the_layer_alone_in_rev-vdW-DF2": {"copies_by_their_bonds": {"C to 1 Si": 4, "C to 1 Pt; C to 1 Si (×2)": 2}}, "known_errors": ["Against 9 binding energies of H, O and small molecules on Ru, Rh and Ir, derived from measurements, the mean absolute error was 0.33 eV (29% of the mean size) in rev-vdW-DF2, 0.49 (43%) in r²SCAN+rVV10, 0.33 (29%) in optB88-vdW and 0.29 (25%) in RPBE. In rev-vdW-DF2, all of them were too strong. RPBE's error is mostly that of NH₃ and two alkanes, which it binds too weakly or not at all. In rev-vdW-DF2, 7 differences between them of over 0.2 eV (0.61 on average) were 25% off, and 100% had the right sign. So rev-vdW-DF2 missed our pass mark (0.2 eV and 25%, with differences under 50% off and 85% right in sign). Trends between faces are barely tested. No measured case had a halogen, a precursor or a large ligand, or was on Mo or a compound.", "That check is of clean faces. Among spectators only two values were checked, water's binding among O on Ru and CO's barrier to burning among O on Rh (with 0.44 of a layer, against the measured 0.5), and the mean absolute error was 0.18 eV (20% of the mean size) in rev-vdW-DF2, 0.33 (37%) in r²SCAN+rVV10, 0.18 (21%) in optB88-vdW and 0.27 (30%) in RPBE. These are too few for a pass.", "A lower arrangement may exist. A fragment that is no step's reactant has seldom had such a start.", "Of 161 random states and tops on covered faces, a search twice as long from another seed found one lower by over 0.1 eV for 29 (18%), by 1.12 eV at most, and only a higher one for 25. It found one for 1 of the 2 that had none.", "In 14 random cases with no spin in the narrower cells, VASP's r²SCAN+rVV10 gave the saddles' heights over their two ends within 0.008 eV of this program's on average (1.0% of their mean size), and 0.04 eV at worst."], "search": "The learned potential PET-MAD relaxed 64 starts, and then 32 changes to the lowest. Some were set aside, as it bonded to a spectator (9 starts); a spectator broke up (1 start). Another learned potential relaxed the lowest again. DFT relaxed 5 of the proposed structures.", "reaction": "CH4(g) + SiH4(g) → SiH2CH3* + 1.5 H2(g)", "its_energy_eV": {"covered": {"rev-vdW-DF2": -0.27, "r²SCAN+rVV10": -0.29, "optB88-vdW": -0.49, "RPBE": 0.45, "range": "0.94 eV, 251% of their mean size (0.22 eV without RPBE)", "signs": "differ, but only by RPBE's"}, "clean": {"rev-vdW-DF2": -0.77, "r²SCAN+rVV10": -0.92, "optB88-vdW": -0.8, "RPBE": -0.23}}, "rise_from_the_clean_face_eV": {"rev-vdW-DF2": 0.5, "r²SCAN+rVV10": 0.63, "optB88-vdW": 0.31, "RPBE": 0.68, "range": "0.37 eV, 70% of their mean size (0.32 eV without RPBE)", "signs": "agree"}, "in_rev-vdW-DF2": {"bonded": "Si to 1 Si", "bonded_on_the_clean_face": "Si to 1 Si", "bonds_to_the_slab_Å": {"Si5–Si(s)": [2.37]}, "own_bonds_Å": {"C1–H2": 1.1, "C1–H3": 1.1, "C1–H4": 1.1, "C1–Si5": 1.89, "Si5–H6": 1.5, "Si5–H7": 1.5}, "bader_charge_e": 0.09, "bader_charges_e": {"C1": -0.7, "H2": 0.02, "H3": 0.02, "H4": 0.01, "Si5": 2.04, "H6": -0.65, "H7": -0.65}, "work_function_eV": {"the_layer_alone": 4.15, "with_it": 4.24}, "wavenumbers_cm-1": "69 98 155 161 227 272 422 609 658 680 831 859 917 1230 1403 1413 2117 2149 2943 3014 3029", "to_the_nearest_spectators_Å": ["H7–H(l) 2.24", "H4–H(l) 2.27", "Si5–H(l) 2.71"], "structure_Å": "C1 0.00 0.00 3.23; H2 0.52 -0.52 4.06; H3 0.75 0.54 2.64; H4 -0.68 0.74 3.68; Si5 -0.94 -1.27 2.20; H6 -0.08 -2.49 2.03; H7 -2.14 -1.71 2.98; Si(s) -1.58 -0.62 0.01; H(l) -4.17 -1.86 2.03; H(l) -1.43 2.32 2.23; H(l) 1.72 -1.39 1.73"}, "run_times": ["a search for a fragment's layers with the learned potential PET-MAD (208 atoms): 12,442 s on 16 vCPUs (AMD EPYC).", "anneals by molecular dynamics, and relaxations with a learned potential, and not DFT (144 atoms): 141 s on one shared H100.", "relaxations with a learned potential, and not DFT, 2 runs (144 to 151 atoms): 2 s each on one shared H100.", "rev-vdW-DF2 relaxation of a slab in our DFT code, 9 runs (144 to 151 atoms): 305 to 833 s each on 16 vCPUs (AMD EPYC, Intel Xeon).", "rev-vdW-DF2 single point on a slab in our DFT code, with a search for lower electronic states, 4 runs (144 to 151 atoms): 60 to 573 s each on 16 vCPUs (AMD EPYC, Intel Xeon).", "a search for a fragment's poses with the learned potential PET-MAD (103 atoms): 236 s on 16 vCPUs (Intel Xeon).", "a search for a fragment's poses among spectators with the learned potential PET-MAD (151 atoms): 737 s on 16 vCPUs (AMD EPYC).", "r²SCAN+rVV10 single point on a slab in our DFT code, with a search for lower electronic states, 2 runs (144 to 151 atoms): 177 to 285 s each on 16 vCPUs (AMD EPYC).", "optB88-vdW single point on a slab in our DFT code, with a search for lower electronic states, 2 runs (144 to 151 atoms): 46 to 73 s each on 16 vCPUs (AMD EPYC).", "RPBE single point on a slab in our DFT code, with a search for lower electronic states, 2 runs (144 to 151 atoms): 43 to 58 s each on 16 vCPUs (AMD EPYC).", "rev-vdW-DF2 force constants of an adsorbate by finite differences in our DFT code, 2 runs (151 atoms): 442 to 983 s each on 16 vCPUs (Intel Xeon)."]}